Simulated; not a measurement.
{"formula": "Ca3VBr8", "space_group": "R-3m", "property": "band gap", "method": {"name": "HSE06, without phonons or spin–orbit coupling", "program": "dft", "known_error": "In our tests on 44 magnetic insulators of 3d metals, HSE06 missed the measured gap, mostly an edge of absorption, by 0.7 eV on average, and was usually too wide."}, "notes": ["Whether the gap is direct is judged in the zone of the magnetic cell, which is twice as large as the crystal's primitive cell and folds its bands.", "Excitations within a partly filled d shell can absorb light far below this gap.", "The remaining notes are on the crystal's structure and ground state.", "r²SCAN+U+rVV10 can choose the wrong magnetic order, or give one to a crystal that really has none."], "caution": "The crystal's structure or ground state is in some doubt; see the notes after the results.", "values": {"band_gap_eV": 4.17, "gap_type": "direct", "least_direct_gap_eV": 4.17, "sizes_of_the_largest_moments_within_atomic_spheres_μB": {"V": 2.63}}, "structure": {"cell": {"a": 8.222, "c": 18.825}, "sites": [["Ca", "9d", 0.5, 0, 0.5], ["V", "3b", 0, 0, 0.5], ["Br", "6c", 0, 0, 0.2508], ["Br", "18h", 0.1557, 0.8443, 0.5814]], "relaxed_in": "r²SCAN+U+rVV10 (U = 1 eV on V)", "starting_structure": "a calculated one from the Alexandria database"}, "ground_state": {"method": "r²SCAN+U+rVV10", "program": "dft", "energy_above_hull_meV_per_atom": 17, "band_gap_eV": 3.14, "magnetic_order": "antiferromagnetic", "kind_of_order_is_decided_in_this_method": false}, "notes_on_the_results": {"notes": ["The remaining notes are on the crystal's structure and ground state.", "The magnetic order is undecided, since the lowest states are too close to rank with confidence. The spins lie 7.9 Å or more apart and hardly couple, so they would be paramagnetic at all but the lowest temperatures.", "The gap depends on the order: in r²SCAN+U+rVV10 and on the same k-points, another state, with a net moment of 3.0 μB per formula unit, has a gap that is 0.10 eV narrower."]}, "run_times": {"this_property": ["HSE06 single point with band energies (24 atoms, 8 k-points, bands at 4 k-points, spin-polarised): 53 s on 32 vCPUs (Intel Xeon)."]}}